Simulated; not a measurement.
{"formula": "Ag2MgSiS4", "space_group": "I-42m", "property": "Seebeck coefficient against doping and temperature", "of": {"carriers": "electrons"}, "method": {"name": "Boltzmann equation at a constant relaxation time, on r²SCAN's bands with spin–orbit coupling", "program": "The DFT code and BoltzTraP2 26.3.1", "known_error": "In our only tests with gaps over 1 eV in r²SCAN, on three oxides and TiCoSb, whose gaps reach 2.2 eV, it fell short of all 14 measured coefficients, typically by a third."}, "notes": ["BoltzTraP2 interpolated the bands from 168 k-points that symmetry leaves distinct, and misses further points near the edges by about 1 meV.", "Each mass is that of one parabolic band with as many electrons and the same conductivity or Seebeck coefficient.", "The values without an axis are for grains of all orientations side by side.", "While one sign of carrier conducts, the coefficient depends on how the relaxation time changes with energy, and not on its length. The second set of values has scattering in proportion to the density of states, which in doped crystals missed measurements by more, nearly always falling short, and sometimes had the wrong sign.", "The highest power factor is sought among the dopings of 10¹⁷ to 10²¹ per cm³ that give the coefficient the carriers' own sign, and leave the Fermi level within 0.5 eV of the gap.", "Doping only moves the Fermi level in the static crystal's bands, which is crude at 10²¹ per cm³. Phonon drag and polarons are left out, and whether the crystal can be so doped or so heated isn't calculated.", "The remaining notes are on the crystal's structure and ground state.", "r²SCAN puts Cu's and Ag's filled d levels too high, so such a compound's gap is typically 0.6 to 1.1 eV too narrow, and can close."], "caution": "Some of these results are doubtful; see the notes after them.", "structure": {"cell": {"a": 5.467, "c": 11.603}, "sites": [["Ag", "4d", 0, 0.5, 0.25], ["Mg", "2a", 0, 0, 0], ["Si", "2b", 0, 0, 0.5], ["S", "8i", 0.2238, 0.2238, 0.3916]], "relaxed_in": "r²SCAN", "starting_structure": "a calculated one, made by putting other elements into a structure from the Materials Project or the Crystallography Open Database and relaxing it with the learned potential PET-OMat"}, "values": {"net_doping_per_cm3": [1e+18, 1e+19, 1e+20, 1e+21], "seebeck_coefficient_microvolt_per_K": {"300 K": [-320, -141, -38, null], "600 K": [-411, -220, -75, null], "900 K": [-466, -272, -108, null]}, "seebeck_coefficient_with_scattering_by_density_of_states_microvolt_per_K": {"300 K": [-270, -102, -18, null], "600 K": [-358, -171, -39, null], "900 K": [-410, -217, -60, null]}, "seebeck_coefficient_by_axis_microvolt_per_K": {"a": {"300 K": [-320, -141, -38, null], "600 K": [-410, -220, -74, null], "900 K": [-465, -271, -107, null]}, "c": {"300 K": [-321, -142, -39, null], "600 K": [-412, -222, -77, null], "900 K": [-468, -274, -110, null]}}, "conductivity_over_relaxation_time_1e18_per_ohm_m_s": {"300 K": [0.11, 1.0, 8.8, null], "600 K": [0.1, 0.98, 8.6, null], "900 K": [0.094, 0.93, 8.3, null]}, "conductivity_over_relaxation_time_by_axis_1e18_per_ohm_m_s": {"a": {"300 K": [0.11, 1.1, 9.0, null], "600 K": [0.1, 1.0, 8.8, null], "900 K": [0.097, 0.96, 8.4, null]}, "c": {"300 K": [0.098, 0.96, 8.4, null], "600 K": [0.093, 0.92, 8.2, null], "900 K": [0.089, 0.88, 7.9, null]}}, "fermi_level_above_the_conduction_band_bottom_eV": {"300 K": [-0.03, 0.05, 0.27, null], "600 K": [-0.12, 0.02, 0.26, null], "900 K": [-0.23, -0.04, 0.24, null]}, "conductivity_mass_in_electron_masses": {"300 K": [0.27, 0.27, 0.32, null], "600 K": [0.28, 0.29, 0.33, null], "900 K": [0.3, 0.3, 0.34, null]}, "seebeck_mass_in_electron_masses": {"300 K": [0.26, 0.26, 0.28, null], "600 K": [0.26, 0.26, 0.28, null], "900 K": [0.27, 0.27, 0.28, null]}, "highest_power_factor_over_relaxation_time_1e10_W_per_m_K2_s": {"300 K": 2.1, "600 K": 5.6, "900 K": 10}, "doping_at_that_power_factor_per_cm3": {"300 K": 1e+19, "600 K": 3e+19, "900 K": 6e+19}, "seebeck_coefficient_at_that_power_factor_microvolt_per_K": {"300 K": -136, "600 K": -135, "900 K": -138}, "gap_of_these_bands_eV": 1.98}, "ground_state": {"method": "r²SCAN", "program": "dft", "energy_above_hull_meV_per_atom": 29, "magnetic_order": "none"}, "notes_on_the_results": {"notes": ["The bands have a gap of 1.98 eV, against a gap of 1.98 eV without spin–orbit coupling.", "Within 0.3 eV of their bottom, the conduction bands have minima at Γ (one valley).", "A null Seebeck coefficient at one doping is where the Fermi level would lie over 0.5 eV beyond the gap, which wasn't calculated."]}, "run_times": {"this_property": ["r²SCAN+SOC single point with band energies, 3 runs (8 atoms, 75 k-points): from 9 s (bands at 30 k-points) to 28 s (bands at 138 k-points) on 16 vCPUs (Intel Xeon), summing to 47 s.", "BoltzTraP2, band interpolation and Boltzmann transport (8 atoms, 10 bands, 168 irreducible k-points): 4 s on 4 vCPUs (AMD EPYC).", "BoltzTraP2, band interpolation and search for valleys (8 atoms, 10 bands, 168 irreducible k-points): 2 s on 4 vCPUs (AMD EPYC).", "Together these used 13 vCPU-minutes."]}}